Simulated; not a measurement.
{"formula": "KNaOsCl6", "space_group": "P312", "property": "refractive index and optical absorption", "method": {"name": "r²SCAN+rVV10 by independent particles, moved to HSE06's gap, without excitons, local fields, phonons or spin–orbit coupling", "program": "dft", "known_error": "We have no test on magnets, and in our tests on 54 other crystals with direct gaps over 1.2 eV, it missed the refractive index measured below the gap by 3% on average."}, "notes": ["Spin–orbit coupling, which is left out, may change the gap and this spectrum.", "The onsets share the error of HSE06's gap. In our one test on a magnet of a 4d or 5d metal HSE06's gap was about 2 eV wider than the measured one, and in 44 magnetic insulators of 3d metals it missed by 0.7 eV on average.", "The remaining notes are on the crystal's structure and ground state.", "Without a U, the gap in r²SCAN+rVV10 of a compound with moments on an open d shell can be several times too narrow.", "The magnetic orders were compared without spin–orbit coupling, which is strong on Os, and can change which is lowest.", "r²SCAN+rVV10 can choose the wrong magnetic order, or give one to a crystal that really has none."], "caution": "Some of these results are doubtful; see the notes after them.", "values": {"refractive_index_at_long_wavelengths": 1.83, "electronic_permittivity": 3.34, "refractive_index_at_589_nm": 1.94, "refractive_index_at_589_nm_by_polarisation": {"across c": 1.97, "along c": 1.88}, "birefringence_at_long_wavelengths": 0.041, "birefringence_at_589_nm": 0.216, "abbe_number": null, "onset_of_direct_absorption_at_1_per_μm_eV": 1.64, "onset_above_band_gap_eV": 0.02, "onset_of_direct_absorption_at_10_per_μm_eV": 2.83, "direct_absorption_at_589_nm_per_μm": 0.39, "efficiency_of_an_ideal_solar_cell_0.5_μm_thick_by_direct_absorption_percent": 14.0}, "structure": {"cell": {"a": 6.722, "c": 6.386}, "sites": [["K", "1a", 0, 0, 0], ["Na", "1d", "1/3", "2/3", 0.5], ["Os", "1f", "2/3", "1/3", 0.5], ["Cl", "6l", 0.3881, 0.0455, 0.7132]], "relaxed_in": "r²SCAN+rVV10", "starting_structure": "a calculated one from the Alexandria database"}, "ground_state": {"method": "r²SCAN+rVV10", "program": "dft", "energy_above_hull_meV_per_atom": 59, "magnetic_order": "antiferromagnetic"}, "notes_on_the_results": {"notes": ["Every transition is moved up by 1.16 eV, which makes the least direct gap 1.64 eV, as in HSE06. That is also its band gap, to within 0.02 eV.", "The transition across r²SCAN+rVV10's least direct gap is forbidden or nearly so: its Kane energy 2|p|²/m is under 0.01 eV. No transition at that point up to 3.0 eV higher has a mean Kane energy of 1 eV.", "The polarisations' onsets lie close together: their spread, from where one reaches 1 per μm to where all do, is 0.06 eV.", "Up to 9 eV, the mean ε₂, smoothed by 0.1 eV, has 6 peaks, of which the lowest in energy and the most prominent are 0.58 at 1.8 eV, 3.9 at 4.2 eV, 3.2 at 6.4 eV and 5.0 at 8.0 eV.", "Light of 589 nm lies above the direct gap, so the index there is the real part of a complex one, which we haven't tested and which can change fast with the wavelength. The mean index rises by 0.1531 from 656 to 486 nm, for an Abbe number of 6.2, which doesn't count, since the crystal absorbs at or near those wavelengths.", "Sunlight (AM1.5G) offers 24.6 mA/cm² above the band gap of 1.63 eV, of which a film 500 nm thick on a mirror, with no reflection at its front, absorbs 11.6. With only the radiative loss of a perfect absorber with that gap, a film's efficiency would be 14.0%. That is as uncertain as the absorption near the edge.", "The shift exceeds the gap that it corrects, so the strength of the absorption near the edge is uncertain. Where that absorption is strong, the index is uncertain too, even at long wavelengths. In a magnet one shift for all transitions is crude, and those within an ion's own shell, which colour many such crystals, are missing. Its magnetic order, with its orbitals, has less symmetry than the given structure, and so adds to any difference between polarisations. Domains, or warmth, would average that part out. If p, d or f levels of Os form a band edge, spin–orbit coupling mixes them, which can brighten a weak or forbidden transition, though not one that parity forbids.", "The order of its spins splits polarisations that the given structure makes alike, so the spread of the onsets is unsure, and the birefringence may owe something to that order.", "The remaining notes are on the crystal's structure and ground state.", "In its magnetic order, a distortion strains the crystal by up to 0.8% and shifts atoms by up to 0.06 Å, which is averaged out in the structure that is given.", "By the formula's charges, its Os has four 5d electrons, and in an octahedron spin–orbit coupling usually leaves such an ion with no moment (J = 0). So the real crystal may well have no moments on Os, and no order of them. In our tests K₂OsBr₆ and Ba₂YIrO₆ kept their moments even with the coupling, though both are really non-magnetic (Warzanowski et al., doi:10.1103/PhysRevB.108.125120, 2023; and Hammerath et al., arXiv:1707.06027, 2017)."]}, "run_times": {"this_property": ["HSE06 single point with band energies (18 atoms, 18 k-points, bands at 4 k-points, spin-polarised): 74 s on 16 vCPUs (Intel Xeon).", "r²SCAN+rVV10 single point with independent-particle optics (18 atoms, 90 k-points, 175 bands, k·p interpolation between the k-points, spin-polarised): 2.3 min on 16 vCPUs (Intel Xeon).", "r²SCAN+rVV10 single point with independent-particle optics (18 atoms, 90 k-points, 1 k-point for the optics, 34 empty bands, spin-polarised): 66 s on 16 vCPUs (Intel Xeon).", "Together these used 74 vCPU-minutes."]}}